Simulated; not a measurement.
{"formula": "SrGeO3", "space_group": "P2_1/c", "property": "refractive index and optical absorption", "method": {"name": "r²SCAN by independent particles, moved to HSE06's gap, without excitons, local fields, phonons or spin–orbit coupling", "program": "dft", "known_error": "In our tests on 54 crystals with direct gaps over 1.2 eV, it missed the refractive index measured below the gap by 3% on average, while Abbe numbers were about a quarter too high, and absorption near the edge was often only half the measured."}, "notes": ["The remaining notes are on the crystal's structure and ground state.", "The gap in r²SCAN is typically 20 to 30% too narrow, by our tests."], "caution": "The crystal's structure or ground state is in some doubt; see the notes after the results.", "values": {"refractive_index_at_long_wavelengths": 1.74, "electronic_permittivity": 3.03, "refractive_index_at_589_nm": 1.76, "refractive_index_at_589_nm_by_polarisation": {"along b": 1.74, "at 17° from a": 1.77, "at 15° from c": 1.79}, "birefringence_at_long_wavelengths": 0.048, "birefringence_at_589_nm": 0.049, "abbe_number": 48, "onset_of_direct_absorption_at_1_per_μm_eV": 5.27, "onset_above_band_gap_eV": 0.08, "onset_of_direct_absorption_at_10_per_μm_eV": 6.11, "direct_absorption_at_589_nm_per_μm": 0, "efficiency_of_an_ideal_solar_cell_0.5_μm_thick_by_direct_absorption_percent": 0.0}, "structure": {"cell": {"a": 5.76, "b": 7.139, "c": 8.51, "beta": 122.1}, "sites": [["Sr", "4e", 0.1203, 0.0724, 0.3681], ["Ge", "4e", 0.3776, 0.581, 0.5852], ["O", "4e", 0.1057, 0.7317, 0.4599], ["O", "4e", 0.3066, 0.1094, 0.917], ["O", "4e", 0.4721, 0.5191, 0.805]], "relaxed_in": "r²SCAN", "starting_structure": "a calculated one from the Open Quantum Materials Database"}, "ground_state": {"method": "r²SCAN", "program": "dft", "energy_above_hull_meV_per_atom": 91, "magnetic_order": "none"}, "notes_on_the_results": {"notes": ["Every transition is moved up by 1.10 eV, which makes the least direct gap 5.19 eV, as in HSE06. That is also its band gap.", "The transition across r²SCAN's least direct gap, at Γ, is allowed: its Kane energy 2|p|²/m is 1.21 eV, as a mean over polarisations. Another strong transition lies only 0.09 eV higher, and isn't counted.", "Some polarisation reaches 1 per μm at 5.21 eV, and at 5.66 eV all of them do, a spread of 0.45 eV. The first polarisation lies along b and the last along c, 90° apart.", "Up to 12 eV, the mean ε₂, smoothed by 0.1 eV, has peaks of 3.2 at 8.5 eV and 3.3 at 10.3 eV.", "The onsets share the error of HSE06's gap. In our tests on crystals other than halides to which it gave 4 to 6 eV, HSE06 missed 14 measured band gaps by 0.4 eV on average, nearly always too narrow, and 28 edges of absorption by as much, either way.", "The remaining notes are on the crystal's structure and ground state.", "The crystal lies 91 meV per atom above another structure of this formula, a measured one (COD 1530475) in space group P-1."]}, "run_times": {"this_property": ["HSE06 single point with band energies (20 atoms, 24 k-points, bands at 6 k-points): 18 s on 16 vCPUs (AMD EPYC).", "r²SCAN single point with independent-particle optics (20 atoms, 60 k-points, 167 bands, k·p interpolation between the k-points): 84 s on 4 vCPUs (AMD EPYC).", "r²SCAN single point with independent-particle optics (20 atoms, 60 k-points, 1 k-point for the optics, 56 empty bands): 30 s on 4 vCPUs (AMD EPYC).", "Together these used 12 vCPU-minutes."]}}